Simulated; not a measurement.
{"material": "PtSn₂ on AlP(110)", "family": "metallic compounds on III–V and II–VI semiconductors", "design": {"semiconductor": "AlP", "face": "(110)", "contact": "PtSn2"}, "name": "PtSn₂ on AlP(110)", "semiconductor": "AlP", "semiconductor_face": "(110)", "contact": "PtSn2", "contact_structure": "relaxed from COD 1539835", "contact_space_group": "Fm-3m", "spin": "none, so any magnetic order is left out", "terminating_element": null, "segregated_element": null, "method": "Periodic cells of alternating semiconductor and contact, each with two interfaces and its own orientation of the contact, which takes the strain. The learned potential PET-MAD chose each cell's endings and arrangement. Our DFT code then relaxed all but the semiconductor's middle in r²SCAN (PAW, 480 eV). A barrier joins r²SCAN's Fermi level to the bulk's HSE06 band edges through the electrostatic potential in that middle, with spin–orbit coupling in the valence edge. It and the interface energy are means of the cell's two interfaces. The interface energy is against the bulk semiconductor and the strained contact, whose strain energy is the learned potential's, at the chemical potentials given, which are in the middle of any range that is left free, and against the pure element for any added atoms. That with no reservoir has each cell at the potentials that favour it least, of those that the two crystals allow. A relaxation has settled once its forces are under 0.12 eV/Å and the next step promises under 0.03 eV, or once they are under 0.35 eV/Å and two steps have gained under 0.03 eV.", "check_against_measurements": {"summary": "This method failed its comparison with measurements on such contacts. Against 47 published barriers of cleanly laid contacts on III–V crystals, nearly all pure metals and two on an antimony-covered face, it was 0.30 eV off (root mean square), and 0.19 eV too low on average. The difference between two contacts on one crystal was 0.22 eV off, which is worse than the 0.17 eV of predicting none, though the difference between two semiconductors under one metal did beat that. These compounds, the ordered alloys and interface energies are unchecked. So these values are this method's, and aren't known to be a real contact's.", "properties": {}}, "notes": ["every interface is clean and at 0 K; the search lets the outer 3 to 4 Å of each crystal mix, which for a reactive metal can take up most or all of the contact, as that may be only 11 Å thick", "the search is short and can miss the lowest arrangement, and the barriers have no image lowering or band bending", "the k-mesh is shifted to leave out the zone's centre, so states at a band's very edge aren't sampled; a negative barrier means that the Fermi level lies in the band, and its size is rough", "VASP supplied the band edges' small steps from the k-mesh to the true extrema, and the spin–orbit shift"], "electron_barrier_eV": 0.89, "hole_barrier_eV": 1.37, "hse06_band_gap_eV": 2.26, "interface_energy_J_per_m2": 0.88, "interface_energy_with_no_reservoir_J_per_m2": 1.16, "values_are": "means over the cells", "cells_without_a_result": 0, "barrier_standard_error_eV": 0.08, "barrier_standard_error_is": "from the 0.14 eV by which such a contact's cells usually scatter", "chemical_potentials_against_the_elements_eV": {"Al": -0.75, "P": -0.75, "Pt": -0.78, "Sn": -0.39}, "cells": [{"contact_face": "(111)", "contact_strains_percent": [-2.5, -4.5], "area_angstrom2": 84.7, "formula": "Al54P52Pt20Sn35", "electron_barrier_eV": 0.95, "hole_barrier_eV": 1.31, "interface_energy_J_per_m2": 0.84, "k_mesh": [4, 2, 1], "largest_force_eV_per_angstrom": 0.071, "relaxation_settled": true, "thickest_mixed_layer_angstrom": 0.0, "contact_atoms": 55, "contact_atoms_over_3.6_angstrom_from_the_semiconductors": 38, "structure_from_the_learned_potential": {"lattice_angstrom": [[-7.738, 0.0, 0.0], [-3.869, -10.944, 0.0], [-1.493, 5.125, 40.318]], "species": ["Sn", "Sn", "Sn", "Sn", "Sn", "Sn", "Sn", "Sn", "Sn", "Sn", "Pt", "Pt", "Pt", "Pt", "Pt", "Al", "Al", "Al", "Al", "P", "P", "Al", "P", "Al", "P", "P", "P", "Al", "P", "Al", "Al", "P", "Al", "Al", "Al", "Al", "Al", "P", "P", "P", "P", "Al", "P", "Al", "P", "Al", "P", "Al", "P", "Al", "P", "Al", "P", "Al", "P", "Al", "P", "Al", "P", "Al", "P", "Al", "P", "Al", "P", "Al", "P", "Al", "P", "Al", "P", "Al", "P", "Al", "P", "Al", "P", "Al", "P", "Al", "P", "Al", "P", "Al", "P", "Al", "P", "Al", "P", "Al", "P", "Al", "P", "Al", "P", "Al", "P", "P", "P", "P", "P", "Al", "Al", "Al", "Al", "Al", "Al", "P", "Al", "Al", "P", "P", "P", "P", "Al", "P", "P", "Al", "P", "Al", "Al", "Sn", "Sn", "Sn", "Sn", "Sn", "Pt", "Pt", "Pt", "Pt", "Pt", "Sn", "Sn", "Sn", "Sn", "Sn", "Sn", "Sn", "Sn", "Sn", "Sn", "Pt", "Pt", "Pt", "Pt", "Pt", "Sn", "Sn", "Sn", "Sn", "Sn", "Sn", "Sn", "Sn", "Sn", "Sn", "Pt", "Pt", "Pt", "Pt", "Pt"], "cartesian_positions_angstrom": [[-8.261, -6.916, -16.552], [-4.312, -0.443, -16.501], [-4.349, -9.224, -16.452], [-4.337, -4.864, -16.411], [-8.328, -2.67, -16.355], [-9.442, -9.154, -14.743], [-5.663, -2.656, -14.623], [-5.679, -7.041, -14.594], [-1.84, -0.328, -14.342], [-2.163, -4.738, -14.188], [-8.354, -6.89, -13.886], [-4.46, -0.434, -13.799], [-4.199, -9.124, -13.641], [-8.24, -2.661, -13.599], [-4.72, -4.758, -13.264], [-6.843, -0.223, -13.042], [-7.151, -4.909, -12.983], [-10.022, -7.953, -11.996], [-5.557, -8.228, -11.665], [-3.849, -1.311, -11.674], [-4.023, -6.389, -11.611], [-1.951, -2.699, -11.574], [-7.681, -6.955, -11.574], [-5.387, -3.098, -11.43], [-7.442, -1.737, -11.384], [-9.727, -9.457, -9.932], [-5.777, -9.599, -9.735], [-3.924, 0.09, -9.768], [-1.93, -4.097, -9.665], [-7.7, 0.01, -9.682], [-7.754, -5.49, -9.666], [-5.791, -4.191, -9.425], [-3.851, -5.459, -9.487], [-9.661, -8.274, -7.822], [-5.792, -8.242, -7.762], [-1.93, -2.678, -7.75], [-5.803, -2.681, -7.65], [-3.879, -1.301, -7.798], [-7.727, -1.319, -7.722], [-7.742, -6.886, -7.758], [-3.835, -6.914, -7.672], [-7.743, -5.482, -5.817], [-9.66, -9.579, -5.829], [-3.857, -5.473, -5.79], [-5.808, -9.574, -5.805], [-3.865, -0.001, -5.808], [-5.8, -4.114, -5.777], [0.003, 0.026, -5.781], [-1.932, -4.086, -5.831], [-5.804, -2.736, -3.869], [-7.738, -6.84, -3.869], [-1.935, -2.736, -3.869], [-3.869, -6.84, -3.869], [-5.804, -8.208, -3.869], [-3.869, -1.368, -3.869], [-9.673, -8.208, -3.869], [-7.738, -1.368, -3.869], [-3.869, 0.0, -1.935], [-5.804, -4.104, -1.935], [0.0, 0.0, -1.935], [-1.935, -4.104, -1.935], [-3.869, -5.472, -1.935], [-5.804, -9.576, -1.935], [-7.738, -5.472, -1.935], [-9.673, -9.576, -1.935], [-5.804, -8.208, 0.0], [-3.869, -1.368, 0.0], [-9.673, -8.208, 0.0], [-7.738, -1.368, 0.0], [-1.935, -2.736, 0.0], [-3.869, -6.84, 0.0], [-5.804, -2.736, 0.0], [-7.738, -6.84, 0.0], [-3.869, -5.472, 1.935], [-5.804, -9.576, 1.935], [-7.738, -5.472, 1.935], [-9.673, -9.576, 1.935], [0.0, 0.0, 1.935], [-1.935, -4.104, 1.935], [-3.869, 0.0, 1.935], [-5.804, -4.104, 1.935], [-1.935, -2.736, 3.869], [-3.869, -6.84, 3.869], [-5.804, -2.736, 3.869], [-7.738, -6.84, 3.869], [-9.673, -8.208, 3.869], [-7.738, -1.368, 3.869], [-5.804, -8.208, 3.869], [-3.869, -1.368, 3.869], [-0.008, 0.008, 5.803], [-1.937, -4.115, 5.791], [-3.869, 0.001, 5.803], [-5.807, -4.083, 5.836], [-7.73, -5.477, 5.802], [-9.672, -9.588, 5.79], [-3.883, -5.468, 5.784], [-5.811, -9.575, 5.832], [-3.884, -6.891, 7.67], [-7.732, -6.873, 7.727], [-7.755, -1.344, 7.75], [-3.866, -1.325, 7.764], [-1.944, -2.707, 7.692], [-9.68, -8.238, 7.727], [-5.809, -2.688, 7.776], [-5.804, -8.263, 7.824], [-3.903, -5.438, 9.497], [-7.731, -5.411, 9.586], [-1.962, -4.111, 9.571], [-3.859, 0.014, 9.739], [-7.764, -0.066, 9.753], [-5.791, -4.07, 9.703], [-9.714, -9.627, 9.678], [-5.772, -9.576, 9.869], [-7.77, -6.911, 11.393], [-9.811, -8.059, 11.414], [-3.932, -6.623, 11.479], [-7.751, -1.636, 11.571], [-2.062, -2.838, 11.562], [-3.91, -1.354, 11.659], [-5.742, -2.96, 11.857], [-5.768, -8.132, 11.854], [-3.243, -4.741, 13.237], [-7.342, -6.131, 13.763], [-3.331, 0.093, 13.826], [-10.743, -8.587, 13.894], [-7.232, -1.622, 14.084], [-5.764, -3.969, 14.218], [-5.815, -8.482, 14.357], [-9.714, -6.301, 15.126], [-1.876, -1.693, 15.306], [-9.583, -10.685, 15.237], [-4.658, -6.263, 15.617], [-4.464, -2.133, 15.797], [-8.409, -4.027, 15.905], [-8.214, -8.443, 15.922], [-4.521, -10.366, 16.008], [-9.777, -6.271, 17.846], [-5.876, -4.132, 17.741], [-2.006, -1.878, 17.961], [-9.693, -10.67, 17.909], [-5.859, -8.384, 17.888], [-8.434, -8.444, 18.925], [-4.58, -6.251, 18.954], [-8.439, -4.09, 18.929], [-4.584, -1.94, 18.909], [-4.561, -10.615, 18.938], [-3.264, -4.1, 19.922], [-7.14, -1.896, 19.908], [-7.144, -10.646, 19.916], [-3.252, -8.433, 19.936], [-7.144, -6.254, 19.954], [-8.484, -8.433, 21.783], [-4.581, -6.303, 21.838], [-8.438, -4.073, 21.793], [-4.602, -1.895, 21.76], [-4.579, -10.614, 21.798], [-7.187, -10.607, 22.736], [-3.293, -8.477, 22.894], [-7.133, -6.274, 22.816], [-3.266, -4.071, 22.746], [-7.152, -1.893, 22.794]]}, "structure_relaxed_in_r2scan": {"lattice_angstrom": [[-7.738, 0.0, 0.0], [-3.869, -10.944, 0.0], [-1.46, 5.131, 40.313]], "species": ["Sn", "Sn", "Sn", "Sn", "Sn", "Sn", "Sn", "Sn", "Sn", "Sn", "Pt", "Pt", "Pt", "Pt", "Pt", "Al", "Al", "Al", "Al", "P", "P", "Al", "P", "Al", "P", "P", "P", "Al", "P", "Al", "Al", "P", "Al", "Al", "Al", "Al", "Al", "P", "P", "P", "P", "Al", "P", "Al", "P", "Al", "P", "Al", "P", "Al", "P", "Al", "P", "Al", "P", "Al", "P", "Al", "P", "Al", "P", "Al", "P", "Al", "P", "Al", "P", "Al", "P", "Al", "P", "Al", "P", "Al", "P", "Al", "P", "Al", "P", "Al", "P", "Al", "P", "Al", "P", "Al", "P", "Al", "P", "Al", "P", "Al", "P", "Al", "P", "Al", "P", "P", "P", "P", "P", "Al", "Al", "Al", "Al", "Al", "Al", "P", "Al", "Al", "P", "P", "P", "P", "Al", "P", "P", "Al", "P", "Al", "Al", "Sn", "Sn", "Sn", "Sn", "Sn", "Pt", "Pt", "Pt", "Pt", "Pt", "Sn", "Sn", "Sn", "Sn", "Sn", "Sn", "Sn", "Sn", "Sn", "Sn", "Pt", "Pt", "Pt", "Pt", "Pt", "Sn", "Sn", "Sn", "Sn", "Sn", "Sn", "Sn", "Sn", "Sn", "Sn", "Pt", "Pt", "Pt", "Pt", "Pt"], "cartesian_positions_angstrom": [[-8.265, -6.927, -16.528], [-4.323, -0.455, -16.492], [-4.372, -9.226, -16.465], [-4.377, -4.891, -16.383], [-8.334, -2.664, -16.351], [-9.508, -9.175, -14.769], [-5.678, -2.645, -14.657], [-5.692, -7.078, -14.634], [-1.852, -0.384, -14.378], [-2.15, -4.788, -14.242], [-8.384, -6.972, -13.874], [-4.477, -0.436, -13.791], [-4.247, -9.181, -13.683], [-8.265, -2.733, -13.605], [-4.752, -4.765, -13.312], [-6.862, -0.225, -13.018], [-7.171, -4.98, -12.971], [-10.027, -7.937, -11.992], [-5.516, -8.223, -11.683], [-3.829, -1.312, -11.648], [-4.012, -6.358, -11.621], [-1.926, -2.688, -11.556], [-7.658, -6.966, -11.542], [-5.364, -3.104, -11.455], [-7.416, -1.762, -11.38], [-9.722, -9.441, -9.94], [-5.758, -9.588, -9.741], [-3.911, 0.104, -9.769], [-1.914, -4.09, -9.655], [-7.686, 0.007, -9.698], [-7.738, -5.498, -9.664], [-5.783, -4.179, -9.436], [-3.842, -5.449, -9.5], [-9.656, -8.261, -7.83], [-5.785, -8.237, -7.772], [-1.926, -2.671, -7.754], [-5.796, -2.674, -7.66], [-3.873, -1.29, -7.798], [-7.722, -1.313, -7.729], [-7.734, -6.88, -7.747], [-3.833, -6.904, -7.679], [-7.741, -5.479, -5.818], [-9.659, -9.57, -5.832], [-3.854, -5.471, -5.795], [-5.804, -9.569, -5.806], [-3.864, 0.003, -5.81], [-5.798, -4.109, -5.78], [0.006, 0.027, -5.787], [-1.93, -4.08, -5.829], [-5.804, -2.736, -3.869], [-7.738, -6.84, -3.869], [-1.935, -2.736, -3.869], [-3.869, -6.84, -3.869], [-5.804, -8.208, -3.869], [-3.869, -1.368, -3.869], [-9.673, -8.208, -3.869], [-7.738, -1.368, -3.869], [-3.869, 0.0, -1.935], [-5.804, -4.104, -1.935], [0.0, 0.0, -1.935], [-1.935, -4.104, -1.935], [-3.869, -5.472, -1.935], [-5.804, -9.576, -1.935], [-7.738, -5.472, -1.935], [-9.673, -9.576, -1.935], [-5.804, -8.208, 0.0], [-3.869, -1.368, 0.0], [-9.673, -8.208, 0.0], [-7.738, -1.368, 0.0], [-1.935, -2.736, 0.0], [-3.869, -6.84, 0.0], [-5.804, -2.736, 0.0], [-7.738, -6.84, 0.0], [-3.869, -5.472, 1.935], [-5.804, -9.576, 1.935], [-7.738, -5.472, 1.935], [-9.673, -9.576, 1.935], [0.0, 0.0, 1.935], [-1.935, -4.104, 1.935], [-3.869, 0.0, 1.935], [-5.804, -4.104, 1.935], [-1.935, -2.736, 3.869], [-3.869, -6.84, 3.869], [-5.804, -2.736, 3.869], [-7.738, -6.84, 3.869], [-9.673, -8.208, 3.869], [-7.738, -1.368, 3.869], [-5.804, -8.208, 3.869], [-3.869, -1.368, 3.869], [-0.008, 0.012, 5.806], [-1.937, -4.106, 5.796], [-3.869, 0.004, 5.808], [-5.809, -4.077, 5.839], [-7.731, -5.475, 5.807], [-9.673, -9.579, 5.796], [-3.884, -5.464, 5.787], [-5.811, -9.567, 5.834], [-3.884, -6.881, 7.676], [-7.736, -6.862, 7.735], [-7.756, -1.33, 7.756], [-3.87, -1.318, 7.771], [-1.942, -2.697, 7.702], [-9.681, -8.229, 7.741], [-5.814, -2.679, 7.783], [-5.807, -8.249, 7.828], [-3.904, -5.42, 9.502], [-7.735, -5.403, 9.597], [-1.96, -4.092, 9.584], [-3.859, 0.025, 9.747], [-7.764, -0.045, 9.757], [-5.797, -4.055, 9.71], [-9.71, -9.608, 9.69], [-5.774, -9.557, 9.867], [-7.772, -6.899, 11.412], [-9.825, -8.051, 11.442], [-3.946, -6.612, 11.477], [-7.749, -1.618, 11.572], [-2.068, -2.828, 11.581], [-3.916, -1.344, 11.666], [-5.74, -2.957, 11.864], [-5.769, -8.14, 11.863], [-3.247, -4.758, 13.238], [-7.346, -6.158, 13.785], [-3.346, 0.081, 13.822], [-10.775, -8.627, 13.911], [-7.254, -1.656, 14.076], [-5.78, -3.982, 14.238], [-5.815, -8.499, 14.374], [-9.728, -6.316, 15.125], [-1.897, -1.717, 15.296], [-9.62, -10.697, 15.255], [-4.666, -6.257, 15.614], [-4.488, -2.111, 15.835], [-8.41, -4.04, 15.921], [-8.248, -8.457, 15.956], [-4.534, -10.398, 16.041], [-9.787, -6.294, 17.832], [-5.829, -4.138, 17.717], [-1.994, -1.884, 17.952], [-9.681, -10.687, 17.914], [-5.826, -8.368, 17.834], [-8.416, -8.466, 18.893], [-4.573, -6.254, 18.993], [-8.405, -4.115, 18.863], [-4.57, -1.921, 18.938], [-4.56, -10.63, 18.959], [-3.238, -4.098, 19.907], [-7.131, -1.924, 19.909], [-7.134, -10.634, 19.936], [-3.238, -8.444, 19.941], [-7.139, -6.268, 19.937], [-8.443, -8.429, 21.762], [-4.568, -6.293, 21.826], [-8.422, -4.094, 21.745], [-4.576, -1.889, 21.762], [-4.566, -10.626, 21.792], [-7.178, -10.602, 22.78], [-3.271, -8.483, 22.858], [-7.107, -6.272, 22.808], [-3.242, -4.071, 22.726], [-7.144, -1.909, 22.745]]}}, {"contact_face": "(110)", "contact_strains_percent": [-2.5, -2.5], "area_angstrom2": 84.7, "formula": "Al54P52Pt18Sn32", "electron_barrier_eV": 0.82, "hole_barrier_eV": 1.44, "interface_energy_J_per_m2": 0.88, "k_mesh": [4, 2, 1], "largest_force_eV_per_angstrom": 0.075, "relaxation_settled": true, "thickest_mixed_layer_angstrom": 0.5, "contact_atoms": 50, "contact_atoms_over_3.6_angstrom_from_the_semiconductors": 30, "structure_from_the_learned_potential": {"lattice_angstrom": [[7.738, 0.0, 0.0], [0.0, 10.944, 0.0], [2.592, -3.54, 38.979]], "species": ["Sn", "Sn", "Sn", "Pt", "Sn", "Sn", "Pt", "Sn", "Pt", "Al", "Pt", "Pt", "Sn", "Sn", "Sn", "Sn", "Pt", "P", "Al", "P", "Al", "Al", "Al", "P", "P", "P", "P", "Al", "Al", "P", "Al", "P", "Al", "Al", "Al", "Al", "Al", "P", "P", "P", "P", "Al", "P", "Al", "P", "Al", "P", "Al", "P", "Al", "P", "Al", "P", "Al", "P", "Al", "P", "Al", "P", "Al", "P", "Al", "P", "Al", "P", "Al", "P", "Al", "P", "Al", "P", "Al", "P", "Al", "P", "Al", "P", "Al", "P", "Al", "P", "Al", "P", "Al", "P", "Al", "P", "Al", "P", "Al", "P", "Al", "P", "Al", "P", "Al", "P", "P", "P", "P", "P", "Al", "Al", "Al", "Al", "Al", "Al", "P", "Al", "P", "P", "Al", "P", "P", "Al", "P", "Al", "Al", "P", "P", "Al", "Pt", "Sn", "Sn", "Sn", "Sn", "Pt", "Pt", "Al", "Sn", "Pt", "Pt", "Pt", "Sn", "Sn", "Sn", "Sn", "Sn", "Sn", "Sn", "Sn", "Pt", "Pt", "Pt", "Sn", "Sn", "Sn", "Sn", "Sn", "Sn", "Pt", "Pt", "Pt", "Sn", "Sn", "Sn"], "cartesian_positions_angstrom": [[7.462, 5.092, -16.134], [4.825, 8.703, -15.98], [2.214, 1.482, -15.974], [7.351, 7.786, -16.175], [4.902, 3.28, -15.921], [2.174, 7.076, -15.799], [4.849, 0.508, -15.924], [7.527, 10.463, -15.756], [2.297, 4.241, -15.804], [0.816, 3.184, -14.054], [6.338, 4.248, -13.826], [3.572, 7.829, -13.677], [3.328, 10.528, -13.754], [6.316, 6.954, -13.783], [6.04, 1.38, -13.627], [3.675, 5.173, -13.602], [0.939, 0.734, -13.49], [0.327, 9.859, -11.813], [2.126, 8.264, -11.674], [7.628, 4.11, -11.703], [1.621, 2.359, -11.598], [6.122, 8.439, -11.59], [5.64, 2.84, -11.438], [4.106, 9.638, -11.478], [3.524, 3.866, -11.43], [5.797, 6.861, -9.785], [1.907, 6.887, -9.747], [7.727, 5.511, -9.761], [3.801, 5.489, -9.702], [5.859, 1.346, -9.623], [0.055, 10.887, -9.679], [1.932, 1.325, -9.534], [3.905, 10.99, -9.547], [5.789, 8.155, -7.759], [1.915, 8.195, -7.748], [5.838, 2.756, -7.72], [1.954, 2.791, -7.695], [0.019, 4.147, -7.795], [3.905, 4.142, -7.746], [7.708, 9.531, -7.748], [3.866, 9.538, -7.702], [-0.004, -0.01, -5.813], [5.81, 6.83, -5.805], [0.005, 5.471, -5.81], [5.81, 1.371, -5.804], [3.87, 0.005, -5.789], [1.937, 6.835, -5.812], [3.876, 5.479, -5.79], [1.932, 1.371, -5.804], [1.935, 2.736, -3.869], [0.0, 9.576, -3.869], [1.935, 8.208, -3.869], [0.0, 4.104, -3.869], [5.804, 2.736, -3.869], [3.869, 9.576, -3.869], [5.804, 8.208, -3.869], [3.869, 4.104, -3.869], [3.869, 5.472, -1.935], [1.935, 1.368, -1.935], [3.869, 10.944, -1.935], [1.935, 6.84, -1.935], [0.0, 5.472, -1.935], [5.804, 1.368, -1.935], [0.0, 10.944, -1.935], [5.804, 6.84, -1.935], [5.804, 8.208, 0.0], [3.869, 4.104, 0.0], [5.804, 2.736, 0.0], [3.869, 9.576, 0.0], [1.935, 8.208, 0.0], [0.0, 4.104, 0.0], [1.935, 2.736, 0.0], [0.0, 9.576, 0.0], [0.0, 0.0, 1.935], [5.804, 6.84, 1.935], [0.0, 5.472, 1.935], [5.804, 1.368, 1.935], [3.869, 0.0, 1.935], [1.935, 6.84, 1.935], [3.869, 5.472, 1.935], [1.935, 1.368, 1.935], [1.935, 2.736, 3.869], [0.0, 9.576, 3.869], [1.935, 8.208, 3.869], [0.0, 4.104, 3.869], [5.804, 2.736, 3.869], [3.869, 9.576, 3.869], [5.804, 8.208, 3.869], [3.869, 4.104, 3.869], [3.87, 5.474, 5.808], [1.937, 1.362, 5.797], [3.864, -0.014, 5.813], [1.931, 6.829, 5.801], [-0.002, 5.47, 5.803], [5.794, 1.37, 5.818], [-0.009, 0.003, 5.783], [5.803, 6.834, 5.806], [7.718, 9.549, 7.696], [0.02, 4.115, 7.755], [3.832, 9.518, 7.751], [3.882, 4.147, 7.775], [1.97, 2.765, 7.698], [5.799, 2.774, 7.732], [5.785, 8.177, 7.752], [1.896, 8.146, 7.761], [0.001, 11.059, 9.5], [3.92, 10.942, 9.625], [1.974, 1.375, 9.609], [7.648, 5.416, 9.738], [5.776, 1.4, 9.645], [5.761, 6.813, 9.716], [3.829, 5.423, 9.796], [1.908, 6.798, 9.749], [0.231, 9.654, 11.334], [1.784, 2.879, 11.408], [7.351, 3.821, 11.541], [2.203, 8.389, 11.513], [6.11, 8.209, 11.578], [4.194, 9.754, 11.706], [3.756, 4.128, 11.792], [5.38, 2.331, 11.839], [4.803, 0.435, 13.525], [7.365, 10.6, 13.624], [7.282, 5.156, 13.724], [2.298, 1.45, 13.654], [2.112, 6.951, 13.734], [2.243, 4.262, 13.711], [7.052, 7.817, 13.881], [4.8, 8.812, 14.024], [5.95, 1.624, 15.709], [3.473, 7.861, 15.965], [0.892, 0.569, 15.925], [6.2, 4.283, 16.07], [1.004, 3.314, 15.912], [3.607, 5.036, 15.871], [0.845, 8.746, 15.996], [3.519, 10.625, 15.934], [6.032, 6.986, 16.22], [2.268, 6.996, 18.33], [4.884, 3.349, 18.327], [7.37, 10.702, 18.278], [2.281, 4.247, 18.234], [4.79, 0.626, 18.238], [7.409, 7.939, 18.432], [7.415, 5.166, 18.382], [2.191, 1.491, 18.264], [4.769, 8.817, 18.367], [6.137, 7.016, 20.73], [0.945, 3.343, 20.557], [3.571, 10.687, 20.64], [6.085, 4.272, 20.712], [0.93, 0.588, 20.636], [3.539, 7.914, 20.723], [3.504, 5.171, 20.6], [6.055, 1.531, 20.724], [0.963, 8.781, 20.743]]}, "structure_relaxed_in_r2scan": {"lattice_angstrom": [[7.738, 0.0, 0.0], [0.0, 10.944, 0.0], [2.61, -3.553, 39.066]], "species": ["Sn", "Sn", "Sn", "Pt", "Sn", "Sn", "Pt", "Sn", "Pt", "Al", "Pt", "Pt", "Sn", "Sn", "Sn", "Sn", "Pt", "P", "Al", "P", "Al", "Al", "Al", "P", "P", "P", "P", "Al", "Al", "P", "Al", "P", "Al", "Al", "Al", "Al", "Al", "P", "P", "P", "P", "Al", "P", "Al", "P", "Al", "P", "Al", "P", "Al", "P", "Al", "P", "Al", "P", "Al", "P", "Al", "P", "Al", "P", "Al", "P", "Al", "P", "Al", "P", "Al", "P", "Al", "P", "Al", "P", "Al", "P", "Al", "P", "Al", "P", "Al", "P", "Al", "P", "Al", "P", "Al", "P", "Al", "P", "Al", "P", "Al", "P", "Al", "P", "Al", "P", "P", "P", "P", "P", "Al", "Al", "Al", "Al", "Al", "Al", "P", "Al", "P", "P", "Al", "P", "P", "Al", "P", "Al", "Al", "P", "P", "Al", "Pt", "Sn", "Sn", "Sn", "Sn", "Pt", "Pt", "Al", "Sn", "Pt", "Pt", "Pt", "Sn", "Sn", "Sn", "Sn", "Sn", "Sn", "Sn", "Sn", "Pt", "Pt", "Pt", "Sn", "Sn", "Sn", "Sn", "Sn", "Sn", "Pt", "Pt", "Pt", "Sn", "Sn", "Sn"], "cartesian_positions_angstrom": [[7.418, 5.099, -16.174], [4.782, 8.715, -16.022], [2.211, 1.444, -15.989], [7.331, 7.778, -16.214], [4.872, 3.275, -15.949], [2.155, 7.03, -15.916], [4.866, 0.513, -15.941], [7.539, 10.45, -15.777], [2.241, 4.216, -15.828], [0.814, 3.175, -14.051], [6.326, 4.255, -13.887], [3.504, 7.782, -13.802], [3.351, 10.508, -13.713], [6.249, 6.962, -13.808], [6.086, 1.396, -13.654], [3.61, 5.166, -13.608], [0.976, 0.747, -13.532], [0.335, 9.83, -11.808], [2.162, 8.252, -11.718], [7.619, 4.088, -11.701], [1.638, 2.348, -11.618], [6.103, 8.465, -11.598], [5.66, 2.787, -11.411], [4.088, 9.663, -11.412], [3.558, 3.853, -11.431], [5.805, 6.878, -9.785], [1.925, 6.885, -9.768], [7.732, 5.512, -9.783], [3.823, 5.49, -9.714], [5.866, 1.343, -9.573], [0.061, 10.873, -9.685], [1.923, 1.331, -9.538], [3.903, 11.009, -9.522], [5.792, 8.159, -7.767], [1.924, 8.19, -7.77], [5.848, 2.77, -7.709], [1.948, 2.799, -7.711], [0.021, 4.166, -7.792], [3.905, 4.142, -7.748], [7.717, 9.529, -7.743], [3.867, 9.54, -7.69], [0.002, -0.009, -5.82], [5.81, 6.835, -5.802], [0.009, 5.477, -5.814], [5.812, 1.373, -5.796], [3.87, 0.005, -5.793], [1.941, 6.842, -5.812], [3.877, 5.479, -5.799], [1.933, 1.378, -5.805], [1.935, 2.736, -3.869], [0.0, 9.576, -3.869], [1.935, 8.208, -3.869], [0.0, 4.104, -3.869], [5.804, 2.736, -3.869], [3.869, 9.576, -3.869], [5.804, 8.208, -3.869], [3.869, 4.104, -3.869], [3.869, 5.472, -1.935], [1.935, 1.368, -1.935], [3.869, 10.944, -1.935], [1.935, 6.84, -1.935], [0.0, 5.472, -1.935], [5.804, 1.368, -1.935], [0.0, 10.944, -1.935], [5.804, 6.84, -1.935], [5.804, 8.208, 0.0], [3.869, 4.104, 0.0], [5.804, 2.736, 0.0], [3.869, 9.576, 0.0], [1.935, 8.208, 0.0], [0.0, 4.104, 0.0], [1.935, 2.736, 0.0], [0.0, 9.576, 0.0], [0.0, 0.0, 1.935], [5.804, 6.84, 1.935], [0.0, 5.472, 1.935], [5.804, 1.368, 1.935], [3.869, 0.0, 1.935], [1.935, 6.84, 1.935], [3.869, 5.472, 1.935], [1.935, 1.368, 1.935], [1.935, 2.736, 3.869], [0.0, 9.576, 3.869], [1.935, 8.208, 3.869], [0.0, 4.104, 3.869], [5.804, 2.736, 3.869], [3.869, 9.576, 3.869], [5.804, 8.208, 3.869], [3.869, 4.104, 3.869], [3.871, 5.472, 5.813], [1.935, 1.365, 5.799], [3.863, -0.013, 5.816], [1.931, 6.831, 5.798], [-0.001, 5.468, 5.808], [5.794, 1.372, 5.814], [-0.009, 0.003, 5.789], [5.804, 6.837, 5.806], [7.719, 9.553, 7.699], [0.016, 4.109, 7.752], [3.834, 9.528, 7.748], [3.881, 4.142, 7.772], [1.967, 2.76, 7.711], [5.798, 2.766, 7.741], [5.785, 8.185, 7.755], [1.9, 8.154, 7.758], [-0.007, 11.044, 9.525], [3.919, 10.943, 9.632], [1.965, 1.37, 9.616], [7.654, 5.417, 9.733], [5.773, 1.4, 9.656], [5.766, 6.816, 9.703], [3.834, 5.425, 9.79], [1.908, 6.796, 9.724], [0.239, 9.617, 11.352], [1.778, 2.873, 11.423], [7.355, 3.836, 11.527], [2.226, 8.375, 11.479], [6.084, 8.195, 11.577], [4.191, 9.728, 11.685], [3.744, 4.132, 11.766], [5.381, 2.344, 11.849], [4.829, 0.476, 13.542], [7.383, 10.667, 13.602], [7.287, 5.174, 13.694], [2.33, 1.475, 13.684], [2.127, 6.955, 13.725], [2.25, 4.276, 13.73], [7.066, 7.835, 13.869], [4.834, 8.873, 14.021], [5.957, 1.641, 15.733], [3.502, 7.87, 15.933], [0.889, 0.602, 15.942], [6.185, 4.318, 16.038], [0.999, 3.35, 15.919], [3.59, 5.06, 15.899], [0.851, 8.787, 15.987], [3.554, 10.639, 15.962], [6.059, 7.014, 16.209], [2.286, 6.998, 18.325], [4.89, 3.354, 18.342], [7.381, 10.7, 18.292], [2.269, 4.235, 18.247], [4.792, 0.631, 18.309], [7.43, 7.949, 18.457], [7.408, 5.169, 18.376], [2.186, 1.485, 18.306], [4.764, 8.827, 18.382], [6.156, 7.021, 20.787], [0.959, 3.344, 20.592], [3.578, 10.661, 20.696], [6.103, 4.269, 20.71], [0.921, 0.575, 20.689], [3.532, 7.891, 20.739], [3.494, 5.167, 20.63], [6.045, 1.523, 20.778], [0.967, 8.758, 20.793]]}}, {"contact_face": "(110)", "contact_strains_percent": [3.4, 3.4], "area_angstrom2": 63.5, "formula": "Al42P42Pt13Sn22", "electron_barrier_eV": 0.9, "hole_barrier_eV": 1.35, "interface_energy_J_per_m2": 0.94, "k_mesh": [4, 4, 1], "largest_force_eV_per_angstrom": 0.065, "relaxation_settled": true, "thickest_mixed_layer_angstrom": 0.0, "contact_atoms": 35, "contact_atoms_over_3.6_angstrom_from_the_semiconductors": 24, "structure_from_the_learned_potential": {"lattice_angstrom": [[3.869, 5.472, 0.0], [-7.738, 5.472, 0.0], [2.661, -0.118, 40.008]], "species": ["Sn", "Sn", "Sn", "Sn", "Pt", "Pt", "Sn", "Pt", "Pt", "Sn", "Sn", "Sn", "P", "Al", "Al", "P", "P", "Al", "Al", "Al", "P", "P", "Al", "P", "P", "P", "P", "Al", "Al", "Al", "Al", "Al", "Al", "P", "P", "P", "Al", "P", "Al", "P", "Al", "P", "Al", "P", "Al", "P", "Al", "P", "Al", "P", "Al", "P", "Al", "P", "Al", "P", "Al", "P", "Al", "P", "Al", "P", "Al", "P", "Al", "P", "Al", "P", "Al", "P", "Al", "P", "Al", "P", "Al", "P", "Al", "P", "P", "P", "P", "Al", "Al", "Al", "Al", "Al", "P", "Al", "P", "P", "Al", "P", "P", "Al", "P", "Al", "Sn", "Pt", "Pt", "Pt", "Sn", "Sn", "Sn", "Sn", "Sn", "Pt", "Pt", "Pt", "Pt", "Sn", "Sn", "Sn", "Sn", "Pt", "Pt", "Sn", "Sn", "Sn", "Sn"], "cartesian_positions_angstrom": [[-4.303, 8.362, -18.052], [-2.271, 3.13, -17.986], [-5.982, 5.631, -17.895], [-0.205, 5.607, -17.751], [-3.144, 5.765, -17.866], [0.66, 2.86, -17.823], [-0.682, 1.231, -16.155], [-3.524, 9.776, -15.867], [0.633, 7.236, -15.788], [-2.18, 7.412, -15.829], [-4.247, 4.324, -15.697], [1.649, 3.524, -15.244], [1.983, 7.005, -13.655], [0.219, 5.423, -13.675], [-3.795, 10.921, -13.614], [-5.826, 6.968, -13.518], [-1.91, 6.584, -13.441], [-3.98, 5.537, -13.328], [-1.892, 2.826, -11.662], [-1.965, 8.149, -11.621], [-3.853, 9.58, -11.644], [0.052, 4.166, -11.625], [-5.802, 8.237, -11.549], [-3.92, 4.041, -11.55], [1.962, 6.872, -9.74], [-1.955, 6.817, -9.668], [-5.788, 6.842, -9.646], [-3.853, 10.954, -9.694], [0.021, 5.507, -9.683], [-3.884, 5.444, -9.628], [-1.912, 2.739, -7.763], [-1.944, 8.204, -7.736], [-5.801, 8.219, -7.722], [-3.868, 9.586, -7.754], [0.012, 4.124, -7.752], [-3.866, 4.079, -7.713], [-3.869, 5.47, -5.794], [-1.936, 6.836, -5.805], [-7.736, 5.473, -5.805], [-5.801, 6.84, -5.8], [0.006, 5.478, -5.804], [-1.926, 1.374, -5.819], [-1.935, 8.208, -3.869], [-3.869, 4.104, -3.869], [1.935, 2.736, -3.869], [-3.869, 9.576, -3.869], [-1.935, 2.736, -3.869], [0.0, 4.104, -3.869], [-3.869, 5.472, -1.935], [-1.935, 6.84, -1.935], [-7.738, 5.472, -1.935], [-5.804, 6.84, -1.935], [0.0, 5.472, -1.935], [-1.935, 1.368, -1.935], [-1.935, 8.208, 0.0], [-3.869, 4.104, 0.0], [-5.804, 8.208, 0.0], [-3.869, 9.576, 0.0], [-1.935, 2.736, 0.0], [0.0, 4.104, 0.0], [-3.869, 5.472, 1.935], [-1.935, 6.84, 1.935], [-7.738, 5.472, 1.935], [-5.804, 6.84, 1.935], [0.0, 5.472, 1.935], [-1.935, 1.368, 1.935], [-1.935, 8.208, 3.869], [-3.869, 4.104, 3.869], [-5.804, 8.208, 3.869], [-3.869, 9.576, 3.869], [-1.935, 2.736, 3.869], [0.0, 4.104, 3.869], [-3.871, 5.469, 5.809], [-1.939, 6.849, 5.834], [-7.738, 5.465, 5.808], [-5.806, 6.833, 5.805], [-0.006, 5.486, 5.777], [-1.934, 1.364, 5.79], [0.002, 4.088, 7.682], [-3.87, 9.562, 7.756], [-3.885, 4.106, 7.754], [-1.946, 2.755, 7.696], [-5.802, 8.196, 7.74], [-1.943, 8.194, 7.805], [-0.02, 5.537, 9.522], [-3.858, 10.934, 9.677], [1.945, 6.835, 9.611], [-3.882, 5.454, 9.712], [-5.814, 6.842, 9.695], [-1.957, 6.86, 9.786], [-1.951, 2.84, 11.441], [-0.15, 4.332, 11.527], [-3.965, 4.023, 11.629], [-5.892, 8.244, 11.609], [-4.114, 9.846, 11.755], [-1.623, 7.688, 12.098], [2.344, 6.003, 13.255], [-0.058, 2.753, 13.256], [-3.885, 8.074, 13.242], [-0.386, 5.803, 13.327], [-3.189, 5.557, 13.537], [-5.429, 7.083, 15.281], [-3.197, 9.681, 15.372], [-1.28, 4.102, 15.45], [0.294, 7.208, 15.49], [-0.456, 1.353, 15.59], [-4.317, 4.36, 15.666], [-0.486, 5.612, 17.681], [-4.398, 8.366, 17.655], [-1.524, 8.36, 17.748], [2.332, 5.523, 17.638], [0.514, 2.825, 17.75], [-3.34, 5.757, 17.691], [-4.346, 4.244, 19.882], [-0.542, 1.45, 19.932], [-5.372, 6.894, 19.915], [-1.507, 4.22, 19.849], [0.533, 6.971, 19.921], [-3.477, 9.737, 19.904]]}, "structure_relaxed_in_r2scan": {"lattice_angstrom": [[3.869, 5.472, 0.0], [-7.738, 5.472, 0.0], [2.617, -0.171, 39.99]], "species": ["Sn", "Sn", "Sn", "Sn", "Pt", "Pt", "Sn", "Pt", "Pt", "Sn", "Sn", "Sn", "P", "Al", "Al", "P", "P", "Al", "Al", "Al", "P", "P", "Al", "P", "P", "P", "P", "Al", "Al", "Al", "Al", "Al", "Al", "P", "P", "P", "Al", "P", "Al", "P", "Al", "P", "Al", "P", "Al", "P", "Al", "P", "Al", "P", "Al", "P", "Al", "P", "Al", "P", "Al", "P", "Al", "P", "Al", "P", "Al", "P", "Al", "P", "Al", "P", "Al", "P", "Al", "P", "Al", "P", "Al", "P", "Al", "P", "P", "P", "P", "Al", "Al", "Al", "Al", "Al", "P", "Al", "P", "P", "Al", "P", "P", "Al", "P", "Al", "Sn", "Pt", "Pt", "Pt", "Sn", "Sn", "Sn", "Sn", "Sn", "Pt", "Pt", "Pt", "Pt", "Sn", "Sn", "Sn", "Sn", "Pt", "Pt", "Sn", "Sn", "Sn", "Sn"], "cartesian_positions_angstrom": [[-4.33, 8.38, -18.031], [-2.288, 3.127, -18.011], [-6.032, 5.637, -17.933], [-0.23, 5.601, -17.787], [-3.223, 5.757, -17.871], [0.652, 2.849, -17.868], [-0.696, 1.241, -16.165], [-3.511, 9.793, -15.89], [0.618, 7.218, -15.861], [-2.203, 7.4, -15.841], [-4.268, 4.298, -15.7], [1.624, 3.529, -15.272], [1.992, 6.959, -13.631], [0.211, 5.432, -13.678], [-3.791, 10.917, -13.622], [-5.825, 6.965, -13.522], [-1.919, 6.578, -13.454], [-3.99, 5.518, -13.336], [-1.89, 2.809, -11.666], [-1.966, 8.143, -11.627], [-3.846, 9.58, -11.648], [0.042, 4.167, -11.635], [-5.802, 8.24, -11.561], [-3.916, 4.034, -11.544], [1.965, 6.871, -9.733], [-1.951, 6.814, -9.671], [-5.786, 6.844, -9.655], [-3.85, 10.951, -9.704], [0.023, 5.504, -9.696], [-3.881, 5.444, -9.636], [-1.912, 2.736, -7.764], [-1.944, 8.2, -7.743], [-5.799, 8.217, -7.73], [-3.865, 9.587, -7.756], [0.013, 4.124, -7.757], [-3.867, 4.079, -7.716], [-3.868, 5.468, -5.799], [-1.936, 6.838, -5.804], [-7.736, 5.472, -5.809], [-5.8, 6.842, -5.802], [0.005, 5.474, -5.809], [-1.927, 1.374, -5.816], [-1.935, 8.208, -3.869], [-3.869, 4.104, -3.869], [1.935, 2.736, -3.869], [-3.869, 9.576, -3.869], [-1.935, 2.736, -3.869], [0.0, 4.104, -3.869], [-3.869, 5.472, -1.935], [-1.935, 6.84, -1.935], [-7.738, 5.472, -1.935], [-5.804, 6.84, -1.935], [0.0, 5.472, -1.935], [-1.935, 1.368, -1.935], [-1.935, 8.208, 0.0], [-3.869, 4.104, 0.0], [-5.804, 8.208, 0.0], [-3.869, 9.576, 0.0], [-1.935, 2.736, 0.0], [0.0, 4.104, 0.0], [-3.869, 5.472, 1.935], [-1.935, 6.84, 1.935], [-7.738, 5.472, 1.935], [-5.804, 6.84, 1.935], [0.0, 5.472, 1.935], [-1.935, 1.368, 1.935], [-1.935, 8.208, 3.869], [-3.869, 4.104, 3.869], [-5.804, 8.208, 3.869], [-3.869, 9.576, 3.869], [-1.935, 2.736, 3.869], [0.0, 4.104, 3.869], [-3.858, 5.472, 5.815], [-1.925, 6.855, 5.837], [-7.718, 5.467, 5.817], [-5.788, 6.844, 5.81], [0.01, 5.486, 5.79], [-1.917, 1.367, 5.79], [0.04, 4.099, 7.705], [-3.832, 9.579, 7.77], [-3.854, 4.12, 7.767], [-1.914, 2.768, 7.696], [-5.762, 8.208, 7.751], [-1.909, 8.199, 7.815], [0.05, 5.514, 9.58], [-3.815, 10.972, 9.686], [1.987, 6.859, 9.597], [-3.832, 5.469, 9.73], [-5.757, 6.866, 9.703], [-1.893, 6.848, 9.782], [-1.907, 2.838, 11.452], [-0.102, 4.287, 11.604], [-3.918, 4.027, 11.642], [-5.786, 8.276, 11.605], [-4.097, 9.92, 11.774], [-1.574, 7.675, 12.067], [2.312, 6.102, 13.18], [0.192, 2.704, 13.347], [-3.77, 8.086, 13.194], [-0.377, 5.848, 13.326], [-3.182, 5.553, 13.569], [-5.556, 7.117, 15.13], [-3.404, 9.691, 15.382], [-1.186, 4.138, 15.378], [0.324, 7.273, 15.482], [-0.639, 1.318, 15.612], [-4.568, 4.43, 15.599], [-0.587, 5.586, 17.671], [-4.492, 8.307, 17.659], [-1.617, 8.316, 17.666], [2.21, 5.469, 17.636], [0.427, 2.722, 17.71], [-3.443, 5.688, 17.616], [-4.416, 4.146, 19.826], [-0.658, 1.408, 19.916], [-5.452, 6.835, 19.874], [-1.593, 4.151, 19.792], [0.426, 6.912, 19.903], [-3.554, 9.683, 19.868]]}}], "notes_on_the_results": {"notes": ["the search could add or remove atoms at the chemical potentials given, as if from a reservoir, and the interface energy includes what that gained; had the two crystals been their only source, with pure elements left over, the same cells would give 1.16 J/m², or less if those elements reacted in turn"]}, "run_times": ["structure search with the learned potential PET-MAD, 3 runs (119 to 161 atoms): 568 to 807 s each on 16 vCPUs (AMD EPYC).", "r²SCAN relaxation in our DFT code, 3 runs (119 to 161 atoms): 78 to 226 s each on 16 vCPUs (AMD EPYC, Intel Xeon).", "r²SCAN single point in our DFT code (161 atoms): 887 s on 16 vCPUs (Intel Xeon).", "r²SCAN single point in our DFT code, 2 runs (119 to 156 atoms): 99 to 120 s each on 16 vCPUs (Intel Xeon)."]}